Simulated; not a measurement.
{"formula": "V3Ni4P4", "space_group": "Pm", "property": "relaxed structure and formation energy", "method": {"name": "r²SCAN", "program": "dft", "known_error": "On magnetic metals in our tests, it missed measured formation enthalpies by 0.08 eV per atom and volumes by 2% on average. Its competing phases and elements may have used any of our builds. Put on one zero, their energies agreed within 0.13 meV per atom in nine of ten, but about one magnetic run in fifty ended in another state."}, "notes": ["A learned potential took the relaxation's first steps, and DFT finished it. No distortion of lower symmetry was looked for, except any that an order of spins or orbitals brings, so the crystal may be unstable against one.", "The hull is built from a list of measured and predicted phases of these elements, in the same method. Most of those were relaxed by a learned potential and then loosely by DFT, which in a few left the potential's cell as it was.", "In our tests the cohesive energies of 22 transition metals missed by 0.4 eV per atom on average, and a compound carries its elements' errors in proportion.", "The states at the Fermi level are averaged over about 0.1 eV.", "A label such as V1 counts that element's sites, in the structure's order.", "The formation energy is relative to bcc V, ferromagnetic fcc Ni and black P (measured enthalpies usually start from red P or else from white P, which lies higher).", "Our list of phases has no other structure of this formula, so none was compared.", "r²SCAN can give a metal moments that are too large, or that the real one lacks, and can choose the wrong order."], "caution": "Some of these results are doubtful; see the notes after them.", "structure": {"cell": {"a": 5.786, "b": 3.508, "c": 6.698, "beta": 90.6}, "sites": [["V", "1a", 0, 0, 0], ["V", "1a", 0.4966, 0, 0.1457], ["V", "1b", 0.5608, 0.5, 0.4998], ["Ni", "1a", 0.3934, 0, 0.7623], ["Ni", "1a", 0.8895, 0, 0.3881], ["Ni", "1b", 0.1746, 0.5, 0.2647], ["Ni", "1b", 0.6676, 0.5, 0.8828], ["P", "1a", 0.271, 0, 0.4496], ["P", "1a", 0.7864, 0, 0.7012], ["P", "1b", 0.2796, 0.5, 0.9385], ["P", "1b", 0.7893, 0.5, 0.1989]], "relaxed_in": "r²SCAN", "before_relaxation": {"source": "a guess, made by putting other elements into another crystal's structure, and relaxing or resizing it with learned potentials", "space_group": "Pm", "cell": {"a": 5.803, "b": 3.467, "c": 6.707, "beta": 90.88}, "sites": [["V", "1a", 0, 0, 0], ["V", "1a", 0.4953, 0, 0.1551], ["V", "1b", 0.5591, 0.5, 0.487], ["Ni", "1a", 0.3901, 0, 0.7613], ["Ni", "1a", 0.8875, 0, 0.3895], ["Ni", "1b", 0.1766, 0.5, 0.2625], ["Ni", "1b", 0.6696, 0.5, 0.8824], ["P", "1a", 0.2626, 0, 0.4556], ["P", "1a", 0.7803, 0, 0.7005], ["P", "1b", 0.2838, 0.5, 0.9389], ["P", "1b", 0.7953, 0.5, 0.1949]]}}, "values": {"formation_energy_eV_per_atom": -0.771, "energy_above_hull_meV_per_atom": 5, "cohesive_energy_eV_per_atom": 4.97, "band_gap_eV": 0.0, "states_at_fermi_level_per_eV_per_atom": 0.33, "unenhanced_sommerfeld_coefficient_mJ_per_K2_per_mol_of_atoms": 0.79, "density_g_per_cm3": 6.25, "volume_Å3_per_atom": 12.36, "magnetic_order": "ferromagnetic", "kind_of_order_is_decided_in_this_method": false, "net_moment_μB_per_formula_unit": 3.05, "dimensions_of_bonding": 3, "is_polar": true, "nearest_neighbours_Å": {"Ni–P": 2.19, "V–P": 2.34}, "neighbours": {"V1": "5 P (1 at 2.34, 2 at 2.42 and 2 at 2.52 Å), 6 Ni (3 at 2.68, 2 at 2.71 and 1 at 2.79 Å) and 2 V at 3.02 and 3.08 Å [1 more P at 3.38 Å]", "V2": "5 P (1 at 2.43, 2 at 2.46 and 2 at 2.56 Å), 6 Ni at 2.63 to 2.78 Å and 4 V (2 at 2.97, 1 at 3.02 and 1 at 3.08 Å) [1 more P at 3.43 Å]", "V3": "5 P (1 at 2.42, 2 at 2.45 and 2 at 2.56 Å), 6 Ni at 2.63 to 2.72 Å and 2 V at 2.97 Å [1 more P at 3.37 Å]", "Ni1 and Ni2": "4 P at 2.19 to 2.31 Å, 2 Ni at 2.49 to 2.55 Å and 4 V at 2.63 to 2.79 Å [NiP₄ tetrahedron, angles 96 to 118°]", "Ni3 and Ni4": "4 P at 2.21 to 2.28 Å, 2 Ni at 2.49 to 2.55 Å and 5 V at 2.63 to 2.72 Å [NiP₄ tetrahedron, angles 95 to 118°]", "P1": "4 Ni (1 at 2.20, 2 at 2.21 and 1 at 2.24 Å) and 3 V (1 at 2.43 and 2 at 2.45 Å)", "P2": "4 Ni (1 at 2.19, 2 at 2.25 and 1 at 2.31 Å) and 3 V (1 at 2.34 and 2 at 2.56 Å)", "P3": "4 Ni (2 at 2.22, 1 at 2.27 and 1 at 2.28 Å) and 4 V (2 at 2.42 and 2 at 2.56 Å)", "P4": "4 Ni (1 at 2.22, 2 at 2.24 and 1 at 2.27 Å) and 5 V (1 at 2.42, 2 at 2.46 and 2 at 2.52 Å)"}, "lowest_mixture_of_other_formulas": [{"formula": "V2Ni3P3", "space_group": "Amm2", "share_of_atoms": 0.727, "formation_energy_eV_per_atom": -0.756, "structure_is_from": "our own calculations"}, {"formula": "VNiP", "space_group": "Pnma", "share_of_atoms": 0.273, "formation_energy_eV_per_atom": -0.829, "structure_is_from": "the Materials Project"}], "energy_above_that_mixture_meV_per_atom": 5}, "notes_on_the_results": {"notes": ["Through its 5 P, V1 shares edges with 4 V and 6 Ni, and corners with 8 V (V–P–V 135 to 139°) and 8 Ni. Through its 5 P, V2 shares edges with 6 V and 6 Ni, and corners with 4 V (V–P–V 137 to 139°) and 8 Ni. Through its 5 P, V3 shares edges with 4 V and 6 Ni, and corners with 4 V (V–P–V 135°) and 8 Ni. Through its 4 P, Ni1 shares edges with 4 V and 2 Ni, and corners with 6 V and 8 Ni (Ni–P–Ni 105 to 127°). Through its 4 P, Ni2 shares edges with 4 V and 2 Ni, and corners with 8 V and 8 Ni (Ni–P–Ni 103 to 128°). Through their 4 P, Ni3 and Ni4 each share edges with 5 V and 2 Ni, and corners with 5 V and 8 Ni (Ni–P–Ni 103 to 128°).", "The relaxed crystal is itself among the listed phases, one built by analogy with a form of V₃Ni₄As₄.", "The magnetic order is undecided, since the lowest states are too close to rank with confidence."]}, "run_times": {"relaxation_and_ground_state": ["The learned potential PET-OMat, first guess at the structure, which DFT may not use (11 atoms): 7 s on 4 vCPUs (AMD EPYC).", "r²SCAN single point, 2 runs (11 atoms): 19 s (72 k-points, spin-polarised) and 23 s (320 k-points, light settings) on 4 vCPUs (AMD EPYC).", "r²SCAN single point, 31 runs (spin-polarised): from 12 s (11 atoms, 320 k-points, light settings) to 2.6 min (44 atoms, 120 k-points, light settings) on 16 vCPUs (AMD EPYC), summing to 22 min.", "r²SCAN relaxation, 5 runs (spin-polarised): from 22 s (11 atoms, 280 k-points, 2 steps) to 54 s (22 atoms, 140 k-points, 6 steps) on 16 vCPUs (AMD EPYC), summing to 3.0 min.", "r²SCAN single point (22 atoms, 160 k-points, spin-polarised, light settings): 7.3 min on 16 vCPUs (AMD EPYC).", "r²SCAN single point with band energies (11 atoms, 660 k-points, bands at 435 k-points, spin-polarised): 57 s on 16 vCPUs (AMD EPYC).", "Together these used 8.8 vCPU-hours."]}}